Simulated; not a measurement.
{"formula": "CdBi2", "space_group": "I4_122", "property": "electric field gradients and quadrupole couplings", "method": {"name": "r²SCAN+rVV10", "program": "dft", "known_error": "In our tests on 74 crystals, 83 quadrupole couplings of various elements lay typically 10% from the measured ones, and within 25% four times in five, though small ones can be far off."}, "notes": ["The gradients are for atoms at rest. Vzz is the tensor's principal value of largest size. A coupling is the size of eQVzz/h, for the isotope's tabulated quadrupole moment Q (Stone, IAEA, INDC(NDS)-0833, 2021, and for Bi arXiv:2503.19488). The gradients are calculated with harder PAW data than usual, which can change the gradients at elements other than Bi by about a tenth.", "Spin–orbit coupling is left out, which can move the gradients at and beside Bi. In our tests it moved some heavy elements' by next to nothing, and Bi's in Bi₂Se₃ by over half."], "caution": "Some of these results are doubtful; see the notes after them.", "structure": {"cell": {"a": 8.838, "c": 5.218}, "sites": [["Cd", "4a", 0, 0, 0], ["Bi", "8f", 0.468, 0.25, 0.125]], "relaxed_in": "r²SCAN+rVV10", "starting_structure": "a guess, made by putting other elements into another crystal's structure, and relaxing or resizing it with learned potentials"}, "values": {"sites": {"Cd": {"Vzz_1e21_V_per_m2": 3.77, "asymmetry": 0.09}, "Bi": {"Vzz_1e21_V_per_m2": -40.1, "asymmetry": 0.59, "Vzz_axis": "at 13° to its shortest bond (to Cd)", "isotope": "209Bi", "quadrupole_coupling_size_MHz": 410, "highest_NQR_line_MHz": 66.3}}}, "ground_state": {"method": "r²SCAN+rVV10", "program": "dft", "energy_above_hull_meV_per_atom": 67, "magnetic_order": "none"}, "notes_on_the_results": {"notes": ["By Löwdin's projections, Bi's p orbital along the axis of Vzz holds 1.46 electrons, and the two across it 1.05 each on average. These counts move charge from anions to cations, so they compare only between sites with like neighbours, and to about 0.03 electron. In our tests such counts followed large changes of a gradient, but not always those of about 10%.", "At Cd, a coarser mesh of k-points may change the gradient by up to a quarter, or by 0.04 × 10²¹ V/m² where it is small.", "The remaining notes are on the crystal's structure and ground state.", "Learned potentials relaxed some other structures of this formula and put them higher, and DFT didn't calculate them, so one may still be lower."]}, "run_times": {"this_property": ["r²SCAN+rVV10 single point with electric field gradients, 2 runs (6 atoms, 800 eV cutoff): 34 s (1,215 k-points) and 48 s (2,048 k-points) on 16 vCPUs (AMD EPYC).", "r²SCAN+rVV10 single point (6 atoms, 500 k-points): 36 s on 4 vCPUs (AMD EPYC).", "Together these used 24 vCPU-minutes."]}}